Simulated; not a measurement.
{"formula": "CaRh3Sn2", "space_group": "P6/mmm", "property": "plasma frequency and Fermi velocity", "method": {"name": "r²SCAN", "program": "The DFT code and BoltzTraP2 26.3.1", "known_error": "In our tests on 28 metals, its plasma frequencies missed the measured ones by 13% in the median and were mostly too high, most of all in the magnets Fe and FeSn, at 1.7 and 2.6 times the measured."}, "notes": ["BoltzTraP2 interpolated the bands from 16698 irreducible k-points. The sums over the Fermi surface are at 300 K, without spin–orbit coupling. The plasma frequency is Drude's, unscreened. All electrons are taken to have one mean free path λ, which isn't calculated. Correlations that make electrons heavier are left out."], "structure": {"cell": {"a": 5.829, "c": 4.025}, "sites": [["Ca", "1a", 0, 0, 0], ["Rh", "3g", 0.5, 0, 0.5], ["Sn", "2c", "1/3", "2/3", 0]], "relaxed_in": "r²SCAN", "starting_structure": "a calculated one from the Open Quantum Materials Database"}, "values": {"plasma_frequency_eV": 4.83, "rms_fermi_velocity_1e5_m_per_s": 6.21, "resistivity_times_mean_free_path_1e-16_ohm_m2": 14.5, "lowest_plasma_frequency_eV": 2.73, "highest_plasma_frequency_eV": 7.42, "resistivity_times_mean_free_path_along_best_axis_1e-16_ohm_m2": 6.86, "resistivity_times_mean_free_path_along_worst_axis_1e-16_ohm_m2": 33.0}, "ground_state": {"method": "r²SCAN", "program": "dft", "energy_above_hull_meV_per_atom": 30, "magnetic_order": "none"}, "notes_on_the_results": {"notes": ["The plasma frequency is 2.73 eV in the ab plane and 7.42 along c, with a root mean square of 4.83. On their own k-mesh, these sums have 0.46 states per eV and atom at the Fermi level.", "The resistivity times λ is 33.0 × 10⁻¹⁶ Ω m² in the ab plane and 6.86 along c, with a harmonic mean of 14.5.", "The remaining notes are on the crystal's structure and ground state.", "The crystal lies 30 meV per atom above another structure of this formula, one from Alexandria in space group P6mm."]}, "run_times": {"this_property": ["r²SCAN single point with band energies, 2 runs (6 atoms, 490 k-points): 10 s (bands at 70 k-points) and 13 s (bands at 144 k-points) on 4 vCPUs (AMD EPYC).", "r²SCAN single point with band energies, 22 runs (6 atoms, 490 k-points): from 7 s (bands at 320 k-points) to 54 s (bands at 2,024 k-points) on 16 vCPUs, summing to 6.4 min.", "BoltzTraP2, band interpolation and Boltzmann transport, 5 runs (6 atoms, 4 bands): from 6 s (70 irreducible k-points) to 39 s (2,208 irreducible k-points) on 4 vCPUs (Intel Xeon), summing to 69 s.", "BoltzTraP2, band interpolation and Boltzmann transport, 2 runs (6 atoms, 4 bands): 3.5 min (6,072 irreducible k-points) and 37 min (16,698 irreducible k-points) on 32 vCPUs (Intel Xeon).", "Together these used 23 vCPU-hours."]}}